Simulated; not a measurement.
{"formula": "ScZr2Ni4Si4", "space_group": "Immm", "property": "surface energy and work function", "of": {"face": "(1 2 1)", "termination": "Ni, with Si at 0.15 Å beneath it as cut"}, "method": {"name": "r²SCAN on a slab", "program": "dft", "known_error": "In our r²SCAN tests, work functions were 0.2 eV too low on average and up to 0.7 (37 faces of 16 crystals), and five elements' mean surface energies within 21% of measurement; compounds' are untested."}, "notes": ["The slab has no spin, so any moment that Ni would take up at the face is left out.", "The surface stress is rough: in our test on one face of a metal, it went from 0.8 to 1.9 N/m with the mesh and the thickness.", "The slab is bare and stoichiometric. A learned potential (PET-OMat) chose its cut and starting positions, from which r²SCAN relaxed it. A reconstruction may have been missed, and no other thickness was tried."], "values": {"surface_energy_J_per_m2": 1.84, "work_function_eV": 4.29, "tensile_surface_stress_averaged_over_directions_N_per_m": 1.2, "outer_atoms_move_out_from_slab_middle_A": {"Ni": -0.25}}, "structure": {"cell": {"a": 3.857, "b": 6.379, "c": 12.7}, "sites": [["Sc", "2a", 0, 0, 0], ["Zr", "4j", 0.5, 0, 0.3733], ["Ni", "8l", 0, 0.301, 0.3232], ["Si", "4h", 0, 0.193, 0.5], ["Si", "4i", 0, 0, 0.2146]], "relaxed_in": "r²SCAN", "starting_structure": "a calculated one from the Open Quantum Materials Database", "slab": {"atoms": 55, "thickness_A": 12.1, "surface_cell": {"a": 7.36, "b": 9.16, "gamma": 106.4}}}, "ground_state": {"method": "r²SCAN", "program": "dft", "energy_above_hull_meV_per_atom": 11, "magnetic_order": "none"}, "notes_on_the_results": {"notes": ["The cut breaks 9.3 Ni–Si (2.36 Å), 9.3 Zr–Ni (2.80 Å), 9.3 Zr–Si (2.79 to 2.80 Å), 6.2 Ni–Ni (2.54 to 2.76 Å), 6.2 Sc–Ni (3.22 Å), 6.2 Sc–Zr (3.57 Å), 3.1 Sc–Si (2.75 Å) and 1.5 Si–Si (2.46 Å) bonds per nm², for the two new faces together."]}, "run_times": {"this_property": ["The learned potential PET-OMat, first guess at the structure, which DFT may not use (11 atoms): 10 s on 4 vCPUs (Intel Xeon).", "The learned potential PET-OMat, screening and relaxations of candidate slabs, 3 runs (at most 112 atoms): from 41 s (1 face) to 3.6 min (13 faces) on 16 vCPUs, summing to 5.9 min.", "r²SCAN relaxation in a fixed cell, 3 runs (cell with vacuum, 5 steps): from 27 s (22 atoms, 60 k-points) to 73 s (55 atoms, 20 k-points) on 16 vCPUs (AMD EPYC), summing to 2.6 min.", "r²SCAN single point, 6 runs: from 25 s (22 atoms, 126 k-points, cell with vacuum) to 1.7 min (55 atoms, 48 k-points, cell with vacuum) on 16 vCPUs (AMD EPYC), summing to 5.2 min.", "Together these used 3.7 vCPU-hours.", "These runs were for 3 cuts of its faces together."]}}